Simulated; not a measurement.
{"formula": "NiPtSi2", "space_group": "P4mm", "property": "plasma frequency and Fermi velocity", "method": {"name": "r²SCAN", "program": "The DFT code and BoltzTraP2 26.3.1", "known_error": "In our tests on 28 metals, its plasma frequencies missed the measured ones by 13% in the median and were mostly too high, most of all in the magnets Fe and FeSn, at 1.7 and 2.6 times the measured."}, "notes": ["BoltzTraP2 interpolated the bands from 354 irreducible k-points. The sums over the Fermi surface are at 300 K, without spin–orbit coupling. The plasma frequency is Drude's, unscreened. All electrons are taken to have one mean free path λ, which isn't calculated. Correlations that make electrons heavier are left out."], "structure": {"cell": {"a": 3.288, "c": 4.829}, "sites": [["Ni", "1a", 0, 0, 0], ["Pt", "1b", 0.5, 0.5, 0.3342], ["Si", "1a", 0, 0, 0.525], ["Si", "1b", 0.5, 0.5, 0.8383]], "relaxed_in": "r²SCAN", "starting_structure": "a calculated one from the Alexandria database"}, "values": {"plasma_frequency_eV": 4.74, "rms_fermi_velocity_1e5_m_per_s": 6.74, "resistivity_times_mean_free_path_1e-16_ohm_m2": 17.7, "lowest_plasma_frequency_eV": 4.51, "highest_plasma_frequency_eV": 5.16, "resistivity_times_mean_free_path_along_best_axis_1e-16_ohm_m2": 14.1, "resistivity_times_mean_free_path_along_worst_axis_1e-16_ohm_m2": 20.4}, "ground_state": {"method": "r²SCAN", "program": "dft", "energy_above_hull_meV_per_atom": 127, "magnetic_order": "none"}, "notes_on_the_results": {"notes": ["The plasma frequency is 4.51 eV in the ab plane and 5.16 along c, with a root mean square of 4.74.", "The resistivity times λ is 20.4 × 10⁻¹⁶ Ω m² in the ab plane and 14.1 along c, with a harmonic mean of 17.7.", "The remaining notes are on the crystal's structure and ground state.", "The crystal lies 127 meV per atom above another structure of this formula, one built by analogy with a form of NiPtGe₂, in space group P2_1/m."]}, "run_times": {"this_property": ["r²SCAN single point with band energies, 3 runs (4 atoms, 810 k-points): from 10 s (bands at 144 k-points) to 13 s (bands at 320 k-points) on 4 vCPUs (AMD EPYC), summing to 36 s.", "BoltzTraP2, band interpolation and Boltzmann transport, 2 runs (4 atoms, 5 bands): 10 s (144 irreducible k-points) and 10 s (354 irreducible k-points) on 4 vCPUs (Intel Xeon).", "Together these used 3.7 vCPU-minutes."]}}